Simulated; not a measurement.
{"formula": "Cu2MgS2", "space_group": "P-3m1", "property": "Seebeck coefficient against doping and temperature", "of": {"carriers": "holes"}, "method": {"name": "Boltzmann equation at a constant relaxation time, on r²SCAN's bands with spin–orbit coupling", "program": "The DFT code and BoltzTraP2 26.3.1", "known_error": "In our only tests with gaps over 1 eV in r²SCAN, on three oxides and TiCoSb, whose gaps reach 2.2 eV, it fell short of all 14 measured coefficients, typically by a third."}, "notes": ["BoltzTraP2 interpolated the bands from 159 k-points that symmetry leaves distinct, and misses further points near the edges by about 3 meV.", "Each mass is that of one parabolic band with as many holes and the same conductivity or Seebeck coefficient.", "The values without an axis are for grains of all orientations side by side.", "While one sign of carrier conducts, the coefficient depends on how the relaxation time changes with energy, and not on its length. The second set of values has scattering in proportion to the density of states, which in doped crystals missed measurements by more, nearly always falling short, and sometimes had the wrong sign.", "Doping only moves the Fermi level in the static crystal's bands, which is crude at 10²¹ per cm³. Phonon drag and polarons are left out, and whether the crystal can be so doped or so heated isn't calculated.", "The remaining notes are on the crystal's structure and ground state.", "r²SCAN puts Cu's and Ag's filled d levels too high, so such a compound's gap is typically 0.6 to 1.1 eV too narrow, and can close."], "caution": "Some of these results are doubtful; see the notes after them.", "structure": {"cell": {"a": 3.77, "c": 6.277}, "sites": [["Cu", "2d", "1/3", "2/3", 0.3919], ["Mg", "1a", 0, 0, 0], ["S", "2d", "1/3", "2/3", 0.7669]], "relaxed_in": "r²SCAN", "starting_structure": "a calculated one from the Open Quantum Materials Database"}, "values": {"net_doping_per_cm3": [1e+18, 1e+19, 1e+20, 1e+21], "seebeck_coefficient_microvolt_per_K": {"300 K": [600, 402, 204, 46], "600 K": [680, 482, 286, 127], "900 K": [756, 560, 365, 194]}, "seebeck_coefficient_with_scattering_by_density_of_states_microvolt_per_K": {"300 K": [582, 384, 188, -5], "600 K": [636, 437, 238, 42], "900 K": [586, 482, 285, 93]}, "seebeck_coefficient_by_axis_microvolt_per_K": {"a": {"300 K": [602, 404, 207, 51], "600 K": [689, 491, 296, 142], "900 K": [772, 578, 382, 214]}, "c": {"300 K": [598, 400, 203, 43], "600 K": [674, 475, 279, 116], "900 K": [743, 547, 351, 178]}}, "conductivity_over_relaxation_time_1e18_per_ohm_m_s": {"300 K": [0.03, 0.3, 2.9, 21], "600 K": [0.024, 0.24, 2.3, 18], "900 K": [0.018, 0.18, 1.8, 15]}, "conductivity_over_relaxation_time_by_axis_1e18_per_ohm_m_s": {"a": {"300 K": [0.018, 0.18, 1.7, 13], "600 K": [0.015, 0.15, 1.4, 12], "900 K": [0.012, 0.12, 1.2, 10]}, "c": {"300 K": [0.055, 0.55, 5.3, 36], "600 K": [0.043, 0.43, 4.1, 30], "900 K": [0.031, 0.31, 3.0, 25]}}, "undoped_seebeck_coefficient_microvolt_per_K": {"900 K": -548}, "undoped_seebeck_coefficient_with_scattering_by_density_of_states_microvolt_per_K": {"900 K": -731}, "undoped_seebeck_coefficient_by_axis_microvolt_per_K": {"a": {"900 K": -608}, "c": {"900 K": -469}}, "undoped_conductivity_over_relaxation_time_1e18_per_ohm_m_s": {"900 K": 0.0021}, "undoped_conductivity_over_relaxation_time_by_axis_1e18_per_ohm_m_s": {"a": {"900 K": 0.0018}, "c": {"900 K": 0.0026}}, "undoped_carriers_of_each_sign_per_cm3": {"900 K": 1.5e+16}, "fermi_level_below_the_valence_band_top_eV": {"300 K": [-0.13, -0.07, 0.0, 0.14], "600 K": [-0.3, -0.18, -0.06, 0.11], "900 K": [-0.51, -0.33, -0.15, 0.06]}, "conductivity_mass_in_electron_masses": {"300 K": [0.94, 0.94, 0.96, 1.4], "600 K": [1.2, 1.2, 1.2, 1.6], "900 K": [1.5, 1.5, 1.6, 1.8]}, "seebeck_mass_in_electron_masses": {"300 K": [2.3, 2.3, 2.2, 1.6], "600 K": [2.1, 2.1, 2.1, 2.4], "900 K": [2.6, 2.6, 2.6, 3.0]}, "highest_power_factor_over_relaxation_time_1e10_W_per_m_K2_s": {"300 K": 13, "600 K": 29, "900 K": 58}, "doping_at_that_power_factor_per_cm3": {"300 K": 1e+20, "600 K": 1e+21, "900 K": 1e+21}, "seebeck_coefficient_at_that_power_factor_microvolt_per_K": {"300 K": 172, "600 K": 127, "900 K": 194}, "gap_of_these_bands_eV": 1.36}, "ground_state": {"method": "r²SCAN", "program": "dft", "energy_above_hull_meV_per_atom": 61, "magnetic_order": "none"}, "notes_on_the_results": {"notes": ["The bands have a gap of 1.36 eV, against a gap of 1.37 eV without spin–orbit coupling.", "Within 0.3 eV of their top, the valence bands have maxima at a point near k = (0.07, 0.06, 0) (one valley), at Γ (one valley, 0.20 eV lower) and at M (3 valleys, 0.24 eV lower). Here k is in the reciprocal axes of the conventional cell. Valleys with a barrier of under 15 meV between them count as one.", "At 900 K and light doping, the undoped crystal's own electrons and holes shrink the second set's values, which then hang on the gap.", "The undoped values hang on the gap, and the coefficient above all on the assumption that electrons and holes have the same relaxation time. At 900 K they hold only for a perfect crystal, since a real one's defects can outnumber so few carriers. At 900 K the coefficient can be tens of μV/K off, since the sums count no state over 18 kT from the Fermi level. At 300 and 600 K the gap is too wide for the sums to give them.", "The highest power factor is sought among the dopings of 10¹⁷ to 10²¹ per cm³ that give the coefficient the carriers' own sign, and leave the Fermi level within 0.5 eV of the gap. At 600 and 900 K it is still rising at one of those limits."]}, "run_times": {"this_property": ["r²SCAN+SOC single point with band energies, 3 runs (5 atoms, 144 k-points): from 21 s (bands at 52 k-points) to 26 s (bands at 70 k-points) on 4 vCPUs (Intel Xeon), summing to 69 s.", "BoltzTraP2, band interpolation and Boltzmann transport (5 atoms, 6 bands, 159 irreducible k-points): 10 s on 4 vCPUs (AMD EPYC).", "BoltzTraP2, band interpolation and search for valleys (5 atoms, 6 bands, 159 irreducible k-points): 5 s on 4 vCPUs (AMD EPYC).", "Together these used 5.6 vCPU-minutes."]}}